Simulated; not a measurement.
{"formula": "CdZn4O5", "space_group": "I-4m2", "property": "piezoelectric response", "method": {"name": "r²SCAN, from the Berry phases and stresses of strained cells, the Born charges and the vibrations at Γ, at 0 K", "program": "dft", "known_error": "In our tests of r²SCAN on three crystals like wurtzite, d₃₃ was 2 to 20% from the measured one, and a soft crystal's coefficients, or those whose electrons' and atoms' parts largely cancel, can be much further off."}, "notes": ["The coefficients are the independent ones of one domain, in Voigt's notation, with x along a and y in the plane of a and b. e is for a held strain, and d for a free crystal.", "The remaining notes are on the crystal's structure and ground state.", "The gap of an oxide of Zn, Cd, In or tetravalent Sn in r²SCAN is often half the real one."], "values": {"largest_longitudinal_e_C_per_m2": 1.1, "largest_longitudinal_d_pC_per_N": 11.3, "largest_shear_d_pC_per_N": 22.5, "size_of_hydrostatic_d_pC_per_N": 0.0, "largest_longitudinal_g_mV_m_per_N": 103, "largest_thickness_coupling_k2_percent": 6.0, "largest_shear_thickness_coupling_k2_percent": 20.0, "largest_clamped_film_e31f_C_per_m2": 1.21, "largest_harvesting_figure_GPa": 15.1, "e_C_per_m2": {"e15": -1.03, "e31": -0.82}, "d_pC_per_N": {"d15": -22.5, "d31": -6.9}, "elastic_constants_GPa": {"C11": 204, "C12": 85.4, "C13": 130, "C33": 167, "C44": 45.6, "C66": 16.8}}, "structure": {"cell": {"a": 3.276, "c": 23.46}, "sites": [["Cd", "2a", 0, 0, 0], ["Zn", "4e", 0, 0, 0.2028], ["Zn", "4e", 0, 0, 0.3914], ["O", "2c", 0, 0.5, 0.25], ["O", "4f", 0, 0.5, 0.0615], ["O", "4f", 0, 0.5, 0.6557]], "relaxed_in": "r²SCAN", "starting_structure": "a calculated one, made by putting other elements into a structure from the Materials Project or the Crystallography Open Database and relaxing it with the learned potential PET-OMat"}, "ground_state": {"method": "r²SCAN", "program": "dft", "energy_above_hull_meV_per_atom": 38, "magnetic_order": "none"}, "notes_on_the_results": {"notes": ["The longitudinal e is largest in size along (x, y, z) = (0.82, 0.00, 0.58), at −1.10 C/m². Of that, +0.80 comes from the electrons with the atoms held, and −1.90 from the atoms' shifts.", "A plate's most nearly longitudinal thickness vibration has a coupling k² of up to 6.0%, with the plate's normal along (x, y, z) = (0.81, 0.00, 0.58). Along it, the static permittivity with the cell held is 10.3, and the stiffness against stretching is 207 GPa. A shear thickness vibration's k² is up to 20.0%, with the normal along a. Its motion is along (x, y, z) = (0.00, 0.00, 1.00), with an e of 1.03 C/m² in size and a stiffness at zero field of 45.6 GPa. The static permittivity along that normal is 10.4.", "In a film that its substrate holds in the plane, the transverse coefficient e₃₁,f, which is the charge on its faces for a stretch in the plane, is up to 1.21 C/m² in size, with the film's normal along (x, y, z) = (0.81, 0.00, 0.59). With that normal, e₃₁,f is +1.21 C/m² for a stretch along (x, y, z) = (−0.59, 0.00, 0.81), against +1.05 for one across that. Of the +1.21, −0.83 comes from the electrons with the atoms held, and +2.04 from the atoms' shifts, to which the vibration at 355 cm⁻¹ (88% O, by kinetic energy) gives +1.04. The harvesting figure e₃₁,f²/ε is up to 15.1 GPa, with the normal along (x, y, z) = (0.81, 0.00, 0.59), where the film's relative permittivity is 11.0.", "In size, the largest longitudinal d is 11.3 pC/N, along (x, y, z) = (0.82, 0.00, 0.58). The largest voltage coefficient g of a plate with electrodes on its faces, which is d over the free crystal's permittivity, both along its normal, is 103 mV m/N, along (x, y, z) = (0.80, 0.00, 0.59). The largest shear coefficient of any cut is 22.5 pC/N in size, with the field along a, and the shear in a plane that contains the field. The crystal isn't polar, so an equal pressure on all sides gives no polarisation."]}, "run_times": {"this_property": ["r²SCAN DFPT Γ-point phonons, permittivity and Born charges with their ground state (10 atoms, 288 k-points, 1,944-point k-mesh for the density and further k-points of its own for the field's response): 9.3 min on 4 vCPUs (Intel Xeon 6975P-C).", "r²SCAN single point with Berry-phase polarisation, 5 runs (10 atoms, 14×14×14 k-mesh): 46 s to 2.1 min each on 16 vCPUs (AMD EPYC), summing to 6.5 min.", "Together these used 2.3 vCPU-hours."]}}